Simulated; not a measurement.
{"film": "amorphous InGaZnO₄", "defect": "an oxygen vacancy", "method": "Plane-wave PAW DFT in VASP 6.6.1, with the potentials In_d, Ga_d_GW, Zn, O and H, at 450 eV, in a periodic amorphous cell of about 72 metal atoms, made self-consistent at the one k-point (¼, ¼, ¼). Each run begins with a rough one in PBEsol, which in a charged cell gives a BRMIX warning, as it starts from neutral atoms. Every run is a single point at a structure that r²SCAN relaxed in our DFT code, in a cell that a learned potential had quenched. A defect's structure is a minimum from a search about one site. It needn't be the lowest there, nor its charge the stable one. The cell has one defect for about 100 O, and a uniform background cancels any charge. Its O are matched to the perfect film's by the least movement, which also names any vacant site, and a distance from the defect is from the nearest of that site and its H. r²SCAN and LAK are meta-GGAs, and HSE06 is a screened hybrid. A shift is a core electron's binding energy, as XPS sees it, less its element's mean in the perfect cell. An initial-state shift has no hole, and is that of the depth of r²SCAN's 1s level, for the metals too. A shift with the hole comes from the cost in total energy of taking an electron from one atom's O 1s, In 3d, Ga 2p or Zn 2p shell and out of the cell, while the valence electrons relax, without spin, and the atoms and the other core electrons are held. That cost less the 1s level's depth is set against its mean over eight O, or two atoms of that metal, drawn at random from the perfect cell, and the difference is added to the initial-state shift. A defect's cell is aligned with the perfect one on the levels of the half of the atoms that lie furthest from the defect. The atoms described are any hydroxyl's O, the nearest metal to any H on metal and, where electrons are trapped, the nearby metal or pair of metals whose spheres gain most s electrons in r²SCAN. Beside an H, those must also match the metals that hold the electrons in our DFT code. If that leaves no O or no metal, the most changed one is added, which is that within 4 Å whose 1s level the defect moves most, up or down. In, Ga and Zn count as bonded to O within 2.65, 2.35 and 2.5 Å, and to H within 2.45, 2.2 and 2.25, and H to O within 1.3.", "film's_making": "The film is modelled by 8 cubic, periodic and stoichiometric cells of 168 atoms, with no surface and no hydrogen of their own. A learned potential cooled each from a melt, at 10 K/ps from 1,900 to 700 K, at no pressure. r²SCAN relaxed the cells to zero pressure, though a cube keeps a shear stress of about 1 GPa, and aged them: it put a vacancy (neutral, and +2) or a proton at each O, or a hydride beside each metal atom, relaxed, undid that and relaxed again, and kept any form that was over 0.04 eV lower with no O–O or metal–metal bond. A wider search can still find lower ones. A sputtered or ALD film isn't made so, and its structure may differ.", "known_errors": "An initial-state shift can have the wrong sign beside a defect: in our first 450 or so defects, r²SCAN's hole added 0.4 to 1.0 eV at a hydroxyl, and took 0.3 to 1.0 eV from a metal with trapped electrons, 0.2 ± 0.1 from a hydride's metal and 0.1 ± 0.2 from an O beside a vacancy. Beside a charged defect that was alone, with no free carriers, the shifts would be roughly 0.2 eV higher for each positive charge and lower for each negative one, which can be 100% of them, and that isn't added. The few drawn atoms leave the zero of the shifts with a hole unsure by about 0.04 eV, or 8% of a shift of 0.5 eV. In five defects' cells, a cutoff of 600 eV or four k-points moved r²SCAN's shifts by at most 0.01 eV, or 2% of their mean size. Between gases, such shifts were within about 5% of those of PySCF with all electrons, though each metal had only two or three gases. No larger cell was tried, and no second code has repeated a film.", "lab_check": "Against hydroxyls' measured O 1s shifts in eight crystalline hydroxides and oxyhydroxides, r²SCAN's were 14% (0.16 eV) off on average, mostly too small, which passes our bar of 25%. LAK's and HSE06's were 12% off. In amorphous InGaZnO₄, ZnGa₂O₄ and ZnAl₂O₄, seven separations of O 1s from a metal's line, less the same in that metal's own oxide, were 92% (0.23 eV) off in r²SCAN, which misses that bar, though the sources themselves scatter by 0.1 to 0.3 eV. The shifts of metal–metal bonds in GaSe and InSe had the right sign and were 33% too small, but are too few for a test. No shift at a vacancy or a hydride was checked.", "series": "XPS shifts: oxygen vacancies in amorphous InGaZnO₄", "cell": {"name": "cell 3, site 113", "atoms_with_no_defect": "In24 Ga24 Zn24 O96", "side_Å": 12.92, "film's_density_g/cm³": 5.84}, "charge": "0", "metals_about_the_vacant_site_in_the_perfect_film": "InGa2", "atoms_within_4_Å_of_the_defect_or_described_below,_by_their_numbers_in_this_cell,_xyz_in_Å": "the vacant site: 0.00 0.00 0.00; Ga 46: -1.77 -0.09 0.57; In 7: 0.34 -0.04 2.14; O 146: -1.81 1.73 -0.10; O 132: 1.49 -1.66 1.58; O 113: -2.47 -1.10 -0.92; Ga 40: 1.58 -2.50 -0.09; In 16: -0.10 2.98 0.38; O 92: -0.08 -3.06 -0.50; O 102: 0.09 2.13 2.34; O 154: 2.80 -1.50 -0.93; O 73: 1.92 2.78 -0.13; Zn 58: -1.37 -2.66 -1.84; O 134: -2.85 0.59 2.11; O 85: 2.54 0.98 -2.49; O 107: -1.94 1.35 -2.94; Zn 65: 1.67 2.73 -2.17; O 97: -0.13 3.51 -1.75; Zn 51: -3.11 -0.24 -2.50", "about_this_form": ["The film doesn't go back once this defect is undone, so its changes include a lasting rearrangement."], "atoms": [{"line": "O 1s of atom 107", "is": "the most changed O within 4 Å", "neighbours_(and_how_many_O_each_metal_has)": "Ga at 1.84 Å (4 O), Ga at 1.84 Å (4 O), Zn at 2.03 Å (4 O)", "from_the_defect_Å": 3.77, "in_the_perfect_film": "Ga at 1.87 Å (4 O), Ga at 1.93 Å (4 O), Ga at 1.93 Å (4 O)", "moved_from_there_Å": 0.46, "initial-state_shift_in_r²SCAN_eV": 0.0, "of_which_the_change_from_the_perfect_film_eV": -0.89, "shift_with_the_hole_eV": {"r²SCAN": 0.24, "LAK": 0.26, "HSE06": 0.25}}, {"line": "In 3d of atom 7", "is": "a metal with a share of the trapped electrons", "neighbours": "O at 2.06, 2.10, 2.20 and 2.35 Å; nearest metal Ga at 2.63 Å", "from_the_defect_Å": 2.16, "in_the_perfect_film": "O at 2.07, 2.12, 2.12, 2.21 and 2.24 Å; nearest metal Ga at 3.03 Å", "moved_from_there_Å": 0.54, "s_electrons_gained_in_r²SCAN": 0.12, "initial-state_shift_in_r²SCAN_eV": 0.0, "of_which_the_change_from_the_perfect_film_eV": -0.25, "shift_with_the_hole_eV": {"r²SCAN": -0.4, "LAK": -0.43, "HSE06": -0.45}}, {"line": "Ga 2p of atom 46", "is": "a metal with a share of the trapped electrons", "neighbours": "O at 1.93, 1.94 and 2.00 Å; nearest metal In at 2.63 Å", "from_the_defect_Å": 1.86, "in_the_perfect_film": "O at 1.81, 1.83, 1.84 and 1.93 Å; nearest metal Ga at 3.15 Å", "moved_from_there_Å": 1.64, "s_electrons_gained_in_r²SCAN": 0.1, "initial-state_shift_in_r²SCAN_eV": 0.36, "of_which_the_change_from_the_perfect_film_eV": -0.1, "shift_with_the_hole_eV": {"r²SCAN": -0.15, "LAK": -0.17, "HSE06": -0.16}}], "other_atoms_within_4_Å": {"columns": "the atom (and its neighbours), its distance from the defect in Å, its initial-state shift in r²SCAN, and the change in that from the perfect film, in eV", "rows": ["O 146 (InGa2) 2.50 0.01 -0.28", "O 132 (InGa2) 2.74 -0.11 -0.15", "O 113 (InGaZn2) 2.86 0.56 0.08", "Ga 40 (4 O) 2.96 -0.03 0.15", "In 16 (5 O) 3.01 -0.13 -0.07", "O 92 (InGaZn) 3.10 -0.02 0.20", "O 102 (In3Zn) 3.17 0.20 -0.06", "O 154 (In2Ga) 3.31 0.08 0.09", "O 73 (InGaZn) 3.38 -0.20 0.05", "Zn 58 (4 O) 3.51 0.11 0.21", "O 134 (Ga2Zn, was InGaZn) 3.59 0.16 0.31", "O 85 (InGaZn) 3.69 -0.15 -0.11", "Zn 65 (5 O) 3.86 0.08 0.11", "O 97 (InGaZn2) 3.93 0.55 0.01", "Zn 51 (4 O) 4.00 0.28 0.07"]}, "initial-state_shifts_in_r²SCAN_of_the_cell's_95_O": {"mean_change_from_the_perfect_film_of_the_11_within_4_Å_eV": -0.07, "greatest_eV": {"here": 0.78, "at_the_same_sites_in_the_perfect_film": 1.0}, "number_over_+0.8_eV": {"here": 0, "at_the_same_sites_in_the_perfect_film": 2}}, "mean_seconds_for_one_hole_on_16_vCPUs,_with_the_last_two_starting_from_r²SCAN's_orbitals": {"the start in PBEsol": 307, "r²SCAN": 398, "LAK": 483, "HSE06": 2778}, "run_times": ["r²SCAN ground state, with core levels and field gradients, in VASP, 2 runs (167 to 168 atoms): 440 to 934 s each on 16 vCPUs (AMD EPYC).", "single points with a core hole in r²SCAN, then LAK, then HSE06, in VASP, 3 runs (167 atoms): 3,726 to 4,381 s each on 16 vCPUs (AMD EPYC, Intel Xeon).", "LAK ground state, with core levels and field gradients, in VASP (167 atoms): 970 s on 16 vCPUs (AMD EPYC).", "HSE06 ground state, with core levels and field gradients, in VASP (167 atoms): 2,829 s on 16 vCPUs (AMD EPYC)."]}